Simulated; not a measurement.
{"formula": "La3TiSe6", "space_group": "Cmc2_1", "property": "relaxed structure and formation energy", "method": {"name": "r²SCAN+rVV10", "program": "dft"}, "notes": ["A learned potential took the relaxation's first steps, and DFT finished it. No distortion of lower symmetry was looked for, except any that an order of spins or orbitals brings, so the crystal may be unstable against one.", "The hull is built from a list of measured and predicted phases of these elements, in the same method. Most of those were relaxed by a learned potential and then loosely by DFT, which in a few left the potential's cell as it was.", "In our tests the cohesive energies of 22 transition metals missed by 0.4 eV per atom on average, and a compound carries its elements' errors in proportion.", "A label such as La1 counts that element's sites, in the structure's order.", "Our list of phases has no other structure of this formula, so none was compared.", "Without a U, the gap in r²SCAN+rVV10 of a compound with moments on an open d shell can be several times too narrow.", "r²SCAN+rVV10 can choose the wrong magnetic order, or give one to a crystal that really has none."], "caution": "Some of these results are doubtful; see the notes after them.", "structure": {"cell": {"a": 11.615, "b": 14.354, "c": 7.078}, "sites": [["La", "4a", 0, 0.101, 0], ["La", "8b", 0.183, 0.4004, 0.0823], ["Ti", "4a", 0, 0.301, 0.6223], ["Se", "4a", 0, 0.2787, 0.2742], ["Se", "4a", 0, 0.4603, 0.7713], ["Se", "8b", 0.1619, 0.0271, 0.2915], ["Se", "8b", 0.1655, 0.2369, 0.7941]], "relaxed_in": "r²SCAN+rVV10", "before_relaxation": {"source": "a calculated one from the Alexandria database", "space_group": "Cmc2_1", "cell": {"a": 11.663, "b": 14.502, "c": 7.101}, "sites": [["La", "4a", 0, 0.101, 0], ["La", "8b", 0.1824, 0.4005, 0.0773], ["Ti", "4a", 0, 0.3034, 0.6238], ["Se", "4a", 0, 0.2806, 0.2751], ["Se", "4a", 0, 0.4617, 0.7656], ["Se", "8b", 0.1618, 0.0248, 0.2892], ["Se", "8b", 0.1639, 0.2366, 0.7901]]}}, "values": {"formation_energy_eV_per_atom": -2.004, "energy_above_hull_meV_per_atom": 106, "cohesive_energy_eV_per_atom": 5.39, "band_gap_eV": 0.43, "gap_is_direct": false, "least_direct_gap_eV": 0.46, "density_g_per_cm3": 5.28, "volume_Å3_per_atom": 29.5, "magnetic_order": "ferromagnetic", "kind_of_order_is_decided_in_this_method": false, "net_moment_μB_per_formula_unit": 1.0, "dimensions_of_bonding": 3, "is_polar": true, "nearest_neighbours_Å": {"Ti–Se": 2.45, "La–Se": 2.93}, "neighbours": {"La1 and La2": "7 Se at 2.93 to 3.21 Å", "Ti": "4 Se (2 at 2.45, 1 at 2.48 and 1 at 2.52 Å) [TiSe₄ tetrahedron, angles 98 to 122°]", "Se1 and Se4": "1 Ti at 2.45 to 2.48 Å and 3 La at 3.04 to 3.21 Å", "Se2": "1 Ti at 2.52 Å and 4 La (2 at 3.18 and 2 at 3.21 Å)", "Se3": "4 La at 2.93 to 3.02 Å"}, "shortest_distances_of_other_pairs_Å": {"La–Ti": 3.92}, "lowest_mixture_of_other_formulas": [{"formula": "La2Se3", "space_group": "Pnma", "share_of_atoms": 0.75, "formation_energy_eV_per_atom": -2.356, "structure_is_by_analogy": true}, {"formula": "Ti2Se3", "space_group": "P-31c", "share_of_atoms": 0.25, "formation_energy_eV_per_atom": -1.372, "structure_is_from": "the Materials Project"}], "energy_above_that_mixture_meV_per_atom": 106}, "notes_on_the_results": {"notes": ["Through its 7 Se, La1 shares edges with 8 La and 1 Ti, and corners with 2 La and 1 Ti. Through its 7 Se, La2 shares a face with 1 La, edges with 5 La and 1 Ti, and corners with 5 La and 3 Ti. Through its 4 Se, Ti shares edges with 3 La, and corners with 7 La.", "The formation energy is relative to double hcp La, ω-Ti (lower in r²SCAN+rVV10 than its usual form) and trigonal Se.", "The magnetic order is undecided, since an order that lay near or below parallel spins in rougher runs has no final run on this structure.", "A distortion to a lower symmetry shifts atoms by up to 0.06 Å, which is averaged out in the structure that is given. Before that averaging, Ti has 4 Se at 2.43 to 2.52 Å.", "The band gap is indirect, from the zone-boundary point k = (0.5, 0.5, 0) to a point near k = (0.07, 0.06, 0.36). Both edges of the gap belong to the majority spin. The least direct gap within one spin lies at a point near k = (0.18, 0.07, 0.38). Here k is in the reciprocal axes of the conventional cell."], "on_the_method": {"known_error": "On compounds with a large volume per atom in our tests, it missed measured formation enthalpies by 0.06 eV per atom and volumes by 1.7% on average. Its competing phases and elements may have used any of our builds. Put on one zero, their energies agreed within 0.13 meV per atom in nine of ten, but about one magnetic run in fifty ended in another state."}}, "run_times": {"relaxation_and_ground_state": ["The learned potential PET-MAD, first guess at the structure, which DFT may not use (20 atoms): 10 s on 4 vCPUs (AMD EPYC).", "r²SCAN+rVV10 single point, 2 runs (20 atoms): 28 s (36 k-points, light settings) and 43 s (16 k-points, spin-polarised) on 4 vCPUs (AMD EPYC).", "r²SCAN+rVV10 single point, 19 runs (spin-polarised): from 18 s (20 atoms, 36 k-points, light settings) to 3.5 min (40 atoms, 32 k-points) on 16 vCPUs, summing to 20 min.", "r²SCAN+rVV10 relaxation, 3 runs (spin-polarised): from 57 s (20 atoms, 36 k-points, 5 steps) to 8.3 min (40 atoms, 18 k-points, 10 steps) on 16 vCPUs (AMD EPYC), summing to 12 min.", "r²SCAN+rVV10 single point with band energies, 3 runs (20 atoms, 64 k-points, spin-polarised): from 80 s (bands at 15 k-points) to 3.0 min (bands at 102 k-points) on 16 vCPUs (AMD EPYC), summing to 6.1 min.", "Together these used 10 vCPU-hours."]}}